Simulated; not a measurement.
{"formula": "RbSrVBr6", "space_group": "P-31c", "property": "effective masses", "method": {"name": "r²SCAN+U+rVV10 without spin–orbit coupling or phonons, as the bare bands' conductivity masses, averaged over each edge's carriers at 300 K", "program": "The DFT code and BoltzTraP2 26.3.1"}, "notes": ["A carrier's mass is the harmonic mean over directions.", "The distance to the next band is the least at one k-point, among the states within 0.1 eV of the edge.", "A density-of-states mass is that of one band with both spins which would hold as many carriers.", "The moments are held in their order, which a real crystal may have lost at 300 K. Another order, even of nearly the same energy, can halve or double a heavy mass.", "These masses can depend strongly on the U, and with the same U two codes differed by a quarter in one of our tests. Real carriers in such a crystal may hop as small polarons, which are left out.", "The remaining notes are on the crystal's structure and ground state.", "In our tests on five chlorides and bromides, the gap in r²SCAN with a U was up to 1.5 eV too narrow.", "r²SCAN+U+rVV10 can choose the wrong magnetic order, or give one to a crystal that really has none."], "caution": "Some of these results are doubtful; see the notes after them.", "structure": {"cell": {"a": 7.415, "c": 13.626}, "sites": [["Rb", "2b", 0, 0, 0], ["Sr", "2c", "1/3", "2/3", 0.25], ["V", "2d", "2/3", "1/3", 0.25], ["Br", "12i", 0.0477, 0.392, 0.6397]], "relaxed_in": "r²SCAN+U+rVV10 (U = 1 eV on V)", "starting_structure": "a calculated one from the Alexandria database"}, "values": {"electron_mass_mₑ": 9.3, "electron_masses_by_direction_mₑ": {"in the ab plane": 9.0, "along c": 10}, "electron_density_of_states_mass_mₑ": 3.5, "effective_density_of_conduction_states_at_300_K_per_cm3": 1.7e+20, "conduction_bottom_at": "Γ", "distance_to_the_next_conduction_band_of_its_spin_eV": 0.0, "distance_to_the_conduction_bottom_of_the_other_spin_eV": 1.26, "hole_mass_mₑ": 15, "hole_masses_by_direction_mₑ": {"in the ab plane": 12, "along c": 26}, "hole_density_of_states_mass_mₑ": 8.9, "effective_density_of_valence_states_at_300_K_per_cm3": 6.6e+20, "valence_top_at": "M", "distance_to_the_next_valence_band_of_its_spin_eV": 0.0, "distance_to_the_valence_top_of_the_other_spin_eV": 0.43}, "ground_state": {"method": "r²SCAN+U+rVV10", "program": "dft", "energy_above_hull_meV_per_atom": 72, "magnetic_order": "ferromagnetic", "kind_of_order_is_decided_in_this_method": false}, "notes_on_the_results": {"notes": ["The gap of these bands, 1.48 eV, is well under HSE06's, 2.80, but HSE06 can overstate the gaps of such compounds, so either may be the nearer.", "The remaining notes are on the crystal's structure and ground state.", "The magnetic order is undecided, since the lowest states are too close to rank with confidence. The spins lie 7.4 Å or more apart and hardly couple, so they would be paramagnetic at all but the lowest temperatures."], "on_the_method": {"known_error": "We have no test on magnets or on bands as narrow as its electrons' and holes', whose masses depend strongly on the functional and the U, and whose real carriers often hop as small polarons."}}, "run_times": {"this_property": ["r²SCAN+U+rVV10 single point with band energies, 4 runs (18 atoms, 75 k-points, spin-polarised): from 33 s (bands at 17 k-points) to 3.6 min (bands at 320 k-points) on 16 vCPUs (Intel Xeon), summing to 7.3 min.", "BoltzTraP2, band interpolation and Boltzmann transport (18 atoms, 12 bands, 89 irreducible k-points): 4 s on 4 vCPUs (AMD EPYC).", "Together these used 2.0 vCPU-hours."]}}